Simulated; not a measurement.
{"material": "amorphous SiO₂/largely crystalline HfO₂ with an oxide layer of 75% Ge and 25% Ba", "family": "dipole layers between amorphous silica and largely crystalline hafnia", "design": {"dopant": "Ba", "codopant": "Ge", "share": 75}, "added_cations_1e14_per_cm2": {"Ba": 1.81, "Ge": 5.44}, "method": "Learned potentials made this structure. NEP89 quenched the two films, and PET-MAD relaxed them, and then, with every mass set to 25 u, melted the middle of the stack at 5000 K, held it at 3200 K for 4.5 ps, cooled it to 1400 K in 9 ps and then to 100 K, and relaxed it. r²SCAN at 500 eV (PAW, Γ point, dipole correction) then relaxed it for up to 12 steps, towards 0.12 eV/Å. Atoms tagged 0 stayed where the potentials put them, and those tagged 2 moved as one body. The undoped stacks' and crystalline oxides' values were calculated beforehand in the DFT code, with the same PAW files. A threshold shift is the vacuum step of a blank, which is the same stack with a layer of HfO₂, less this stack's.", "check_against_measurements": "This method missed its check: for six elements, differences between mean shifts were 0.32 V off, where 0.25 was allowed and predicting no change gives 0.44. That supports a large change's direction, and not its size. The other quantities are unchecked. No measured shift was compared for Ba. No measured shift was compared for Ge.", "limits": "There is no silicon channel, gate metal or fixed charge, and the layer was put at the interface by hand. The potentials have no explicit long-range electrostatics. PET-MAD's energies favour large dipoles more than r²SCAN's do, so it probably exaggerates differences between layers. The slab's free faces can set its gap. The melt's height is fixed by an assumed volume for each oxide, which the added thickness mostly repeats.", "note": "This is one small glass. Its step scatters from glass to glass by 0.6 to 1.2 V, depending on the layer, so only the mean of many is a prediction. A state's shares are as the DFT code divides it among the atoms, and another division would give other shares.", "zero_of_the_shifts": "The blank only adds HfO₂ to HfO₂, which should shift nothing, yet its vacuum step lies 0.26 ± 0.05 V from that of the stack with no layer, for an unknown cause. So the zero of these shifts is unsure by about that much, and those from the blank were mostly more negative than the measured ones.", "threshold_shift_of_all_cells_V": {"mean": -0.513, "standard_error": 0.077, "cells": 126, "mean_from_the_stack_with_no_layer": -0.243}, "r2SCAN": {"vacuum_step_hafnia_less_silica_eV": -1.94, "slab_gap_eV": 4.018, "highest_filled_state_shares": {"Si": 0.01, "O": 0.95, "Hf": 0.02, "Ge": 0.02, "Ba": 0.0}, "lowest_empty_state_shares": {"Si": 0.0, "O": 0.4, "Hf": 0.6, "Ge": 0.0, "Ba": 0.0}, "threshold_shift_V": -0.143, "largest_force_left_eV_per_angstrom": 0.052, "dopants": {"Ba": {"effective_coordination_number": 6.48, "oxygen_bond_angstrom": 2.825, "share_of_its_oxygens_on_Si": 0.33, "share_of_its_oxygens_on_Hf": 0.53}, "Ge": {"effective_coordination_number": 4.27, "oxygen_bond_angstrom": 1.773, "share_of_its_oxygens_on_Si": 0.38, "share_of_its_oxygens_on_Hf": 0.38}}, "Si_O_Si_bridges": 44, "oxygens_on_one_Si": 8, "O_O_bonds": 0}, "structure_from_the_learned_potentials": {"cell_angstrom": [10.5, 10.5, 29.0], "elements": "Si Si Si O O Si O Si O O O O O Si O Si O Si O O O Si O O Si O O O O O Si Si Si O Si Si O Si O O O O Si O Si O O O O O Si Si O O O Si Si O O O Si O O Si O O O O O O O O Hf O O O Hf O O O O O O O O O O O Hf Hf O O O O Hf O Hf Hf Hf Hf Hf O O O O Hf O Hf O Hf Hf O O O O Hf O O Hf O Hf Hf Hf O O Hf Hf O Hf Hf O O O O Hf O O O O O O O O O O O O Ge O Ge O O O Ge O O O Ba Ge Ba Ge O Ge O O O", "tags": "1000001001111010101000100000111111001100000110100011111111101111011010001222122122122221111112211121212112121222112111222112211122122121112212211111111111111111111111", "positions_angstrom": [[4.528, 6.021, 11.47], [4.351, 6.326, 8.721], [2.448, 8.462, 7.872], [2.838, 4.144, 6.032], [7.627, 9.33, 5.174], [5.653, 1.527, 7.621], [5.05, 0.83, 8.962], [7.677, 0.293, 5.868], [6.146, 0.677, 6.302], [4.375, 2.53, 12.081], [9.447, 8.611, 12.845], [3.722, 6.509, 10.182], [4.799, 7.278, 12.437], [7.079, 5.138, 5.974], [7.874, 0.328, 11.798], [1.261, 4.443, 6.282], [2.612, 3.765, 10.24], [0.442, 7.311, 6.222], [4.99, 9.232, 10.563], [1.574, 8.473, 6.488], [0.241, 3.421, 5.48], [9.214, 2.897, 5.797], [10.201, 4.76, 12.805], [8.537, 1.519, 5.138], [8.112, 7.9, 5.804], [5.745, 7.101, 8.562], [7.882, 7.853, 7.425], [10.353, 6.924, 7.673], [0.085, 3.64, 10.305], [10.382, 10.376, 11.128], [0.355, 7.242, 9.226], [10.436, 8.833, 11.608], [7.411, 5.591, 11.18], [1.075, 5.959, 9.877], [7.291, 6.694, 8.414], [4.309, 4.074, 6.71], [6.464, 1.187, 13.867], [7.347, 10.463, 13.281], [3.362, 9.729, 8.22], [4.557, 2.524, 7.022], [8.149, 4.062, 5.412], [8.451, 0.153, 7.286], [8.473, 1.536, 8.155], [9.94, 7.849, 10.418], [4.068, 10.241, 9.615], [7.405, 5.312, 7.566], [1.422, 8.44, 9.097], [3.285, 7.091, 7.786], [7.002, 2.208, 8.224], [9.685, 7.836, 5.37], [5.055, 8.871, 12.161], [9.696, 3.748, 11.644], [7.887, 6.508, 9.902], [3.589, 5.044, 12.337], [8.252, 4.236, 11.114], [9.206, 0.964, 11.175], [2.444, 10.068, 12.12], [8.984, 1.354, 9.645], [1.529, 8.705, 12.003], [4.376, 4.826, 8.145], [3.138, 3.529, 11.793], [7.509, 6.24, 12.689], [1.717, 0.601, 13.096], [1.255, 4.397, 9.519], [0.984, 4.418, 7.901], [2.891, 0.179, 10.663], [3.799, 9.584, 12.888], [9.368, 2.627, 7.395], [7.075, 4.056, 17.792], [7.318, 6.586, 5.24], [1.026, 5.926, 5.644], [5.529, 4.662, 5.784], [1.067, 9.766, 19.778], [3.748, 6.381, 22.04], [6.235, 1.135, 23.799], [3.748, 9.881, 22.042], [6.206, 2.995, 19.625], [6.277, 6.382, 21.842], [1.03, 6.377, 21.863], [5.0, 4.656, 20.217], [6.234, 4.633, 23.796], [3.435, 1.127, 23.86], [4.981, 1.223, 20.166], [8.675, 8.129, 23.862], [0.989, 4.628, 23.819], [6.235, 8.138, 23.792], [9.004, 2.874, 22.048], [2.89, 0.266, 16.577], [6.486, 10.195, 19.667], [4.007, 8.201, 18.403], [7.368, 1.436, 19.128], [10.219, 4.634, 20.267], [2.766, 8.109, 16.728], [6.277, 9.888, 21.838], [2.286, 6.378, 23.443], [8.45, 10.223, 14.47], [1.117, 6.239, 19.704], [8.801, 4.83, 18.629], [10.122, 1.126, 22.343], [1.577, 3.674, 16.837], [7.528, 9.879, 23.427], [2.497, 7.616, 19.552], [1.031, 9.879, 21.862], [8.378, 4.923, 15.007], [1.884, 4.584, 18.892], [2.286, 2.877, 23.442], [8.878, 8.278, 16.15], [10.119, 4.626, 22.345], [4.987, 6.443, 18.051], [7.527, 6.379, 23.429], [2.286, 9.878, 23.443], [9.004, 9.877, 22.046], [10.39, 8.11, 20.15], [4.859, 2.79, 18.04], [6.279, 2.877, 21.84], [0.784, 2.912, 19.66], [1.933, 3.226, 12.841], [5.342, 8.133, 20.117], [7.527, 2.876, 23.429], [3.435, 8.128, 23.859], [4.866, 4.631, 22.323], [5.26, 4.479, 16.73], [6.187, 6.222, 19.731], [1.032, 2.873, 21.86], [3.75, 2.88, 22.044], [9.221, 8.083, 18.052], [3.808, 1.056, 18.185], [5.702, 5.84, 15.197], [4.865, 8.132, 22.321], [4.867, 1.131, 22.323], [2.92, 10.056, 19.253], [0.99, 8.13, 23.82], [8.673, 4.626, 23.86], [10.304, 6.293, 18.175], [10.12, 8.129, 22.345], [10.099, 3.288, 18.004], [0.115, 1.03, 20.164], [0.468, 9.436, 17.828], [0.991, 1.13, 23.82], [8.677, 1.125, 23.861], [3.29, 4.506, 16.312], [9.005, 6.378, 22.05], [3.434, 4.63, 23.858], [7.57, 4.573, 20.162], [6.388, 9.186, 12.982], [0.023, 7.056, 14.463], [8.088, 9.346, 18.996], [5.323, 2.554, 13.765], [5.84, 5.325, 10.865], [1.698, 9.517, 16.497], [6.276, 3.925, 13.106], [9.573, 2.216, 12.146], [2.07, 2.117, 18.361], [2.189, 1.967, 14.064], [5.236, 9.926, 18.078], [0.722, 9.51, 15.061], [5.936, 3.129, 15.47], [7.98, 1.737, 16.352], [6.886, 5.248, 14.064], [2.772, 6.535, 14.577], [9.661, 8.73, 14.619], [7.816, 6.656, 18.576], [9.963, 5.418, 14.42], [3.845, 2.01, 14.61], [1.231, 2.223, 15.484], [0.632, 4.853, 15.578]]}, "structure_after_r2SCAN": {"cell_angstrom": [10.5, 10.5, 29.0], "elements": "Si Si Si O O Si O Si O O O O O Si O Si O Si O O O Si O O Si O O O O O Si Si Si O Si Si O Si O O O O Si O Si O O O O O Si Si O O O Si Si O O O Si O O Si O O O O O O O O Hf O O O Hf O O O O O O O O O O O Hf Hf O O O O Hf O Hf Hf Hf Hf Hf O O O O Hf O Hf O Hf Hf O O O O Hf O O Hf O Hf Hf Hf O O Hf Hf O Hf Hf O O O O Hf O O O O O O O O O O O O Ge O Ge O O O Ge O O O Ba Ge Ba Ge O Ge O O O", "tags": "1000001001111010101000100000111111001100000110100011111111101111011010001222122122122221111112211121212112121222112111222112211122122121112212211111111111111111111111", "positions_angstrom": [[4.442, 5.935, 11.425], [4.351, 6.326, 8.721], [2.448, 8.462, 7.872], [2.838, 4.144, 6.032], [7.627, 9.33, 5.174], [5.653, 1.527, 7.621], [5.037, 0.831, 8.969], [7.677, 0.293, 5.868], [6.146, 0.677, 6.302], [4.215, 2.414, 11.985], [9.201, 8.537, 12.699], [3.648, 6.475, 10.155], [4.698, 7.185, 12.4], [7.079, 5.138, 5.974], [7.714, 0.333, 11.705], [1.261, 4.443, 6.282], [2.531, 3.717, 10.167], [0.442, 7.311, 6.222], [4.918, 9.188, 10.536], [1.574, 8.473, 6.488], [0.241, 3.421, 5.48], [9.214, 2.897, 5.797], [10.058, 4.747, 12.729], [8.537, 1.519, 5.138], [8.112, 7.9, 5.804], [5.745, 7.101, 8.562], [7.882, 7.853, 7.425], [10.353, 6.924, 7.673], [0.001, 3.613, 10.271], [10.266, 10.353, 11.142], [0.344, 7.236, 9.213], [10.28, 8.796, 11.552], [7.315, 5.518, 11.132], [0.99, 5.938, 9.915], [7.291, 6.694, 8.414], [4.309, 4.074, 6.71], [6.236, 1.1, 13.761], [7.165, 10.426, 13.166], [3.362, 9.729, 8.22], [4.557, 2.524, 7.022], [8.149, 4.062, 5.412], [8.451, 0.153, 7.286], [8.473, 1.536, 8.155], [9.847, 7.878, 10.298], [4.038, 10.243, 9.61], [7.405, 5.312, 7.566], [1.444, 8.405, 9.112], [3.285, 7.091, 7.786], [7.002, 2.208, 8.224], [9.685, 7.836, 5.37], [4.927, 8.779, 12.118], [9.584, 3.702, 11.586], [7.843, 6.469, 9.913], [3.505, 4.943, 12.274], [8.133, 4.15, 11.045], [9.097, 0.942, 11.165], [2.316, 9.985, 12.059], [8.978, 1.359, 9.637], [1.369, 8.633, 11.969], [4.376, 4.826, 8.145], [3.015, 3.451, 11.712], [7.375, 6.132, 12.656], [1.582, 0.518, 13.023], [1.175, 4.386, 9.509], [0.984, 4.418, 7.901], [2.815, 0.128, 10.633], [3.651, 9.461, 12.839], [9.368, 2.627, 7.395], [6.682, 3.956, 17.649], [7.318, 6.586, 5.24], [1.026, 5.926, 5.644], [5.529, 4.662, 5.784], [0.681, 9.618, 19.56], [3.331, 6.238, 21.816], [5.818, 0.992, 23.575], [3.331, 9.737, 21.817], [5.817, 2.861, 19.412], [5.861, 6.238, 21.618], [0.614, 6.234, 21.639], [4.602, 4.516, 19.992], [5.817, 4.489, 23.572], [3.019, 0.984, 23.636], [4.58, 1.095, 19.945], [8.258, 7.986, 23.638], [0.573, 4.484, 23.595], [5.818, 7.994, 23.568], [8.588, 2.731, 21.824], [2.524, 0.167, 16.365], [6.086, 10.06, 19.447], [3.62, 8.077, 18.207], [6.971, 1.297, 18.922], [9.829, 4.504, 20.051], [2.405, 8.0, 16.532], [5.86, 9.745, 21.614], [1.87, 6.235, 23.218], [8.265, 10.206, 14.347], [0.718, 6.119, 19.497], [8.421, 4.715, 18.444], [9.705, 0.983, 22.118], [1.297, 3.627, 16.676], [7.111, 9.736, 23.203], [2.081, 7.514, 19.349], [0.615, 9.736, 21.638], [8.147, 4.803, 14.936], [1.5, 4.469, 18.702], [1.87, 2.734, 23.218], [8.49, 8.162, 15.946], [9.702, 4.483, 22.121], [4.602, 6.317, 17.846], [7.111, 6.236, 23.205], [1.87, 9.735, 23.219], [8.587, 9.734, 21.822], [9.977, 7.973, 19.931], [4.485, 2.665, 17.808], [5.862, 2.734, 21.616], [0.369, 2.758, 19.43], [1.782, 3.168, 12.728], [4.936, 7.991, 19.911], [7.11, 2.732, 23.204], [3.018, 7.985, 23.635], [4.449, 4.488, 22.099], [4.924, 4.394, 16.543], [5.795, 6.083, 19.517], [0.615, 2.729, 21.636], [3.333, 2.736, 21.82], [8.823, 7.952, 17.846], [3.435, 0.935, 17.968], [5.452, 5.758, 15.057], [4.448, 7.989, 22.097], [4.45, 0.987, 22.098], [2.525, 9.932, 19.025], [0.574, 7.986, 23.596], [8.257, 4.482, 23.636], [9.916, 6.173, 17.966], [9.704, 7.985, 22.12], [9.698, 3.16, 17.797], [-0.287, 0.884, 19.937], [0.091, 9.295, 17.617], [0.574, 0.987, 23.595], [8.26, 0.982, 23.637], [2.981, 4.444, 16.087], [8.588, 6.235, 21.826], [3.017, 4.487, 23.633], [7.188, 4.441, 19.987], [6.267, 9.106, 12.912], [-0.256, 7.015, 14.356], [7.687, 9.207, 18.798], [5.125, 2.472, 13.643], [5.749, 5.268, 10.781], [1.347, 9.41, 16.304], [6.116, 3.821, 12.975], [9.467, 2.187, 12.14], [1.715, 2.011, 18.189], [1.999, 1.906, 13.961], [4.844, 9.784, 17.872], [0.395, 9.469, 14.875], [5.719, 3.082, 15.316], [7.75, 1.707, 16.187], [6.664, 5.127, 13.98], [2.466, 6.485, 14.345], [9.355, 8.661, 14.473], [7.428, 6.529, 18.381], [9.692, 5.382, 14.323], [3.647, 1.946, 14.516], [0.978, 2.186, 15.322], [0.357, 4.83, 15.479]]}, "run_times": ["melt and quench of 2 cells with the learned potential PET-MAD, 64 runs (166 atoms): 2,185 to 6,612 s each on 4 vCPUs (AMD EPYC, Intel Xeon).", "r²SCAN relaxation, 128 runs (166 atoms): 106 to 1,053 s each on 16 vCPUs (AMD EPYC, Intel Xeon).", "HSE06 single point, 4 runs (166 atoms): 388 to 528 s each on 16 vCPUs (AMD EPYC)."]}